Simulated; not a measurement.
{"formula": "Cs2IBr", "space_group": "R-3m", "property": "effective masses", "method": {"name": "r²SCAN+rVV10 without spin–orbit coupling or phonons, as the bare bands' conductivity masses, averaged over each edge's carriers at 300 K", "program": "The DFT code and BoltzTraP2 26.3.1", "known_error": "We have no test on bands as narrow as its holes', whose masses depend strongly on the functional, and whose real carriers often hop as small polarons, while in our tests the electrons' masses of 12 semiconductors were 8% off HSE06's."}, "notes": ["A carrier's mass is the harmonic mean over directions.", "The distance to the next band is the least at one k-point, among the states within 0.1 eV of the edge.", "Spin–orbit coupling on its heavy atoms can change the masses markedly.", "Spin–orbit coupling splits a degenerate valence top, and can make the holes' density-of-states mass lighter.", "The remaining notes are on the crystal's structure and ground state.", "The gap of a halide in r²SCAN+rVV10 is typically 25 to 35% too narrow, by our tests.", "With spin–orbit coupling a gap in r²SCAN+rVV10 is usually too narrow, so it needn't be nearer the real one than the gap without."], "structure": {"cell": {"a": 5.262, "c": 25.794}, "sites": [["Cs", "6c", 0, 0, 0.244], ["I", "3a", 0, 0, 0], ["Br", "3b", 0, 0, 0.5]], "relaxed_in": "r²SCAN+rVV10", "starting_structure": "a calculated one from the Alexandria database"}, "values": {"electron_mass_mₑ": 0.37, "electron_masses_by_direction_mₑ": {"in the ab plane": 0.38, "along c": 0.37}, "electron_density_of_states_mass_mₑ": 0.37, "effective_density_of_conduction_states_at_300_K_per_cm3": 5.6e+18, "conduction_bottom_at": "Γ", "distance_to_the_next_conduction_band_eV": 1.57, "hole_mass_mₑ": 5.2, "hole_masses_by_direction_mₑ": {"in the ab plane": 3.9, "along c": 14}, "hole_density_of_states_mass_mₑ": 7.8, "effective_density_of_valence_states_at_300_K_per_cm3": 5.4e+20, "valence_top_at": "Γ", "distance_to_the_next_valence_band_eV": 0.0}, "ground_state": {"method": "r²SCAN+rVV10", "program": "dft", "energy_above_hull_meV_per_atom": 45, "magnetic_order": "none"}, "notes_on_the_results": {"notes": ["Two bands meet at the valence top, to within 5 meV."]}, "run_times": {"this_property": ["r²SCAN+rVV10 single point with band energies, 4 runs (4 atoms, 49 k-points): from 9 s (bands at 86 k-points) to 28 s (bands at 178 k-points) on 4 vCPUs (Intel Xeon), summing to 58 s.", "r²SCAN+rVV10 single point with band energies, 2 runs (4 atoms, 49 k-points, bands at 320 k-points): 6 to 20 s each on 16 vCPUs.", "BoltzTraP2, band interpolation and Boltzmann transport (4 atoms, 4 bands, 309 irreducible k-points): 11 s on 4 vCPUs (AMD EPYC).", "Together these used 12 vCPU-minutes."]}}